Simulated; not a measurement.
{"formula": "Cu3PO4", "space_group": "P-3m1", "property": "Seebeck coefficient against doping and temperature", "of": {"carriers": "electrons"}, "method": {"name": "Boltzmann equation at a constant relaxation time, on r²SCAN's bands with spin–orbit coupling", "program": "The DFT code and BoltzTraP2 26.3.1", "known_error": "In our tests on 18 doped crystals with gaps under 1 eV in r²SCAN, it missed 76 measured coefficients by 24 μV/K in the median, and nine in ten by under 100."}, "notes": ["BoltzTraP2 interpolated the bands from 134 k-points that symmetry leaves distinct, and misses further points near the edges by about 1 meV.", "Each mass is that of one parabolic band with as many electrons and the same conductivity or Seebeck coefficient. Those are of the electrons alone, and count the undoped crystal's own among them.", "While one sign of carrier conducts, the coefficient depends on how the relaxation time changes with energy, and not on its length. The second set of values has scattering in proportion to the density of states, which in doped crystals missed measurements by more, nearly always falling short, and sometimes had the wrong sign.", "The highest power factor is sought among the dopings of 10¹⁷ to 10²¹ per cm³ that give the coefficient the carriers' own sign, and leave the Fermi level within 0.5 eV of the gap.", "Doping only moves the Fermi level in the static crystal's bands, which is crude at 10²¹ per cm³. Phonon drag and polarons are left out, and whether the crystal can be so doped or so heated isn't calculated.", "The remaining notes are on the crystal's structure and ground state.", "r²SCAN binds monovalent Cu in oxides too weakly against divalent Cu and the metal, by about 0.1 eV for each Cu atom in our test against measurement. So it makes Cu₂O unstable against CuO and Cu, though the real one is stable.", "r²SCAN puts Cu's and Ag's filled d levels too high, so such a compound's gap is typically 0.8 to 1.5 eV too narrow, and can close."], "caution": "Some of these results are doubtful; see the notes after them.", "values": {"net_doping_per_cm3": [1e+18, 1e+19, 1e+20, 1e+21], "seebeck_coefficient_microvolt_per_K": {"300 K": [-532, -336, -159, -34], "600 K": [-564, -426, -234, -65], "900 K": [-354, -381, -272, -91]}, "seebeck_coefficient_with_scattering_by_density_of_states_microvolt_per_K": {"300 K": [-465, -272, -109, -29], "600 K": [-555, -378, -195, -55], "900 K": [-427, -393, -243, -76]}, "seebeck_coefficient_by_axis_microvolt_per_K": {"a": {"300 K": [-534, -338, -161, -34], "600 K": [-566, -427, -235, -65], "900 K": [-357, -383, -274, -91]}, "c": {"300 K": [-485, -288, -101, 9], "600 K": [-478, -351, -156, 8], "900 K": [-197, -261, -187, -3]}}, "conductivity_over_relaxation_time_1e18_per_ohm_m_s": {"300 K": [0.033, 0.33, 3.2, 28], "600 K": [0.039, 0.31, 3.1, 28], "900 K": [0.34, 0.49, 3.0, 27]}, "conductivity_over_relaxation_time_by_axis_1e18_per_ohm_m_s": {"a": {"300 K": [0.047, 0.47, 4.7, 42], "600 K": [0.058, 0.46, 4.5, 41], "900 K": [0.5, 0.73, 4.4, 40]}, "c": {"300 K": [0.0039, 0.038, 0.29, 0.49], "600 K": [0.0029, 0.022, 0.18, 0.48], "900 K": [0.018, 0.025, 0.13, 0.44]}}, "undoped_seebeck_coefficient_microvolt_per_K": {"600 K": -474, "900 K": -348}, "undoped_seebeck_coefficient_with_scattering_by_density_of_states_microvolt_per_K": {"600 K": -618, "900 K": -430}, "undoped_seebeck_coefficient_by_axis_microvolt_per_K": {"a": {"600 K": -478, "900 K": -351}, "c": {"600 K": -350, "900 K": -185}}, "undoped_conductivity_over_relaxation_time_1e18_per_ohm_m_s": {"600 K": 0.019, "900 K": 0.32}, "undoped_conductivity_over_relaxation_time_by_axis_1e18_per_ohm_m_s": {"a": {"600 K": 0.028, "900 K": 0.48}, "c": {"600 K": 0.0014, "900 K": 0.018}}, "undoped_carriers_of_each_sign_per_cm3": {"600 K": 5.3e+17, "900 K": 9.7e+18}, "fermi_level_above_the_conduction_band_bottom_eV": {"300 K": [-0.09, -0.03, 0.05, 0.25], "600 K": [-0.23, -0.12, 0.01, 0.25], "900 K": [-0.23, -0.2, -0.05, 0.24]}, "conductivity_mass_in_electron_masses": {"300 K": [0.86, 0.86, 0.88, 0.99], "600 K": [0.9, 0.9, 0.91, 1.0], "900 K": [0.94, 0.94, 0.95, 1.0]}, "seebeck_mass_in_electron_masses": {"300 K": [1.3, 1.4, 1.4, 1.1], "600 K": [1.4, 1.4, 1.4, 1.1], "900 K": [1.3, 1.3, 1.3, 1.1]}, "highest_power_factor_over_relaxation_time_1e10_W_per_m_K2_s": {"300 K": 8.5, "600 K": 20, "900 K": 29}, "doping_at_that_power_factor_per_cm3": {"300 K": 2e+20, "600 K": 3e+20, "900 K": 4e+20}, "seebeck_coefficient_at_that_power_factor_microvolt_per_K": {"300 K": -125, "600 K": -156, "900 K": -167}, "gap_of_these_bands_eV": 0.72}, "structure": {"cell": {"a": 6.308, "c": 5.272}, "sites": [["Cu", "6i", 0.1332, 0.8668, 0.2343], ["P", "2d", "1/3", "2/3", 0.8076], ["O", "2d", "1/3", "2/3", 0.0991], ["O", "6i", 0.2018, 0.7982, 0.6999]], "relaxed_in": "r²SCAN", "starting_structure": "a calculated one from the Open Quantum Materials Database"}, "ground_state": {"method": "r²SCAN", "program": "dft", "energy_above_hull_meV_per_atom": 98, "magnetic_order": "none"}, "notes_on_the_results": {"notes": ["The undoped crystal's own electrons and holes change the coefficient by 10 μV/K or more up to 10¹⁸ per cm³ at 600 K and up to 10¹⁹ at 900 K, and the second set's often at heavier doping and lower temperature too. Those values hang on the gap, and on giving electrons and holes the same relaxation time. r²SCAN usually makes a gap too narrow. HSE06 gives these bands a gap of 1.96 eV.", "The bands have a gap of 0.72 eV, against a gap of 0.73 eV without spin–orbit coupling.", "Within 0.3 eV of their bottom, the conduction bands have minima at Γ (one valley).", "The undoped values hang on the gap, and the coefficient above all on the assumption that electrons and holes have the same relaxation time. At 300 K the gap is too wide for the sums to give them.", "The values without an axis are for grains of all orientations side by side. It can conduct under 5% as well along c as it does at best, so the coefficient there is of little use, and a few carriers of the other sign can set it."]}, "run_times": {"this_property": ["r²SCAN+SOC single point with band energies, 3 runs (16 atoms, 150 k-points): from 14 s (bands at 17 k-points) to 45 s (bands at 126 k-points) on 16 vCPUs (AMD EPYC), summing to 78 s.", "BoltzTraP2, band interpolation and Boltzmann transport (16 atoms, 16 bands, 134 irreducible k-points): 6 s on 4 vCPUs (Intel Xeon).", "BoltzTraP2, band interpolation and search for valleys (16 atoms, 16 bands, 134 irreducible k-points): 2 s on 4 vCPUs (Intel Xeon).", "Together these used 21 vCPU-minutes."]}}